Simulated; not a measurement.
{"formula": "Gd5In3", "space_group": "I4/mcm", "property": "Mössbauer parameters", "of": {"nucleus": "155Gd"}, "method": {"name": "r²SCAN", "program": "dft", "known_error": "In our tests its isomer shifts missed 17 measured ones by 0.02 mm/s on average, of a range of 0.7."}, "notes": ["The parameters are for atoms at rest. Velocities are for the γ ray of 86.5 keV. The coupling is eQVzz, for the ground level's tabulated quadrupole moment Q of +1270 mb (Stone, IAEA, INDC(NDS)-0833, 2021). A site's number counts its element's sites in the structure's order.", "The isomer shift is against a source in SmPd₃, from the density at the nucleus by a straight line that is fitted to the measured shifts of 17 sites. Thirteen of those sites are in closely related silicides, and none is in an oxide. In our tests on three metals, Vzz was 0.4 to 1.6 times the measured one.", "Spin–orbit coupling is left out, which can move the gradients at and beside Gd and In. In our tests it moved some heavy elements' by next to nothing, and Bi's in Bi₂Se₃ by over half.", "The gradients are those of the magnetic state, whose order, uneven filling of the orbitals or slight distortion can give a site a gradient or an asymmetry that the structure's symmetry forbids.", "Where the asymmetry is near 1, the signs and Vzz's axis say little.", "A range runs over a site's atoms, which the magnetic state makes differ.", "The remaining notes are on the crystal's structure and ground state.", "r²SCAN can choose the wrong magnetic order in a metal."], "caution": "The crystal's structure or ground state is in some doubt; see the notes after the results.", "structure": {"cell": {"a": 12.37, "c": 6.105}, "sites": [["Gd", "4b", 0, 0.5, 0.25], ["Gd", "16k", 0.0822, 0.219, 0], ["In", "4a", 0, 0, 0.25], ["In", "8h", 0.1617, 0.6617, 0]], "relaxed_in": "r²SCAN", "starting_structure": "a calculated one from the Open Quantum Materials Database"}, "values": {"sites": {"Gd1": {"isomer_shift_mm_per_s": 0.21, "quadrupole_coupling_mm_per_s": 10.71, "Vzz_1e21_V_per_m2": 24.3, "asymmetry": 0.0, "Vzz_axis": "along c (towards a neighbouring Gd)"}, "Gd2": {"isomer_shift_mm_per_s": 0.36, "quadrupole_coupling_mm_per_s": -2.09, "Vzz_1e21_V_per_m2": -4.76, "asymmetry": {"from": 0.54, "to": 0.87}, "Vzz_axis": "at right angles to c"}}, "mean_isomer_shift_mm_per_s": 0.33}, "ground_state": {"method": "r²SCAN", "program": "dft", "energy_above_hull_meV_per_atom": 9, "magnetic_order": "antiferromagnetic"}, "notes_on_the_results": {"notes": ["No hyperfine field is given, since in our tests at Eu and Gd its contact part was 3 to 8 times the whole measured field.", "The remaining notes are on the crystal's structure and ground state.", "In its magnetic order, a distortion strains the crystal by up to 0.2% and shifts atoms by up to 0.01 Å, which is averaged out in the structure that is given."]}, "run_times": {"this_property": ["r²SCAN single point with electric field gradients, 2 runs (32 atoms, spin-polarised): 4.9 min (108 k-points) and 5.0 min (80 k-points) on 16 vCPUs (AMD EPYC)."]}}